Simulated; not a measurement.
{"formula": "Ta2WSi6", "space_group": "C222", "property": "electric field gradients and quadrupole couplings", "method": {"name": "r²SCAN", "program": "dft", "known_error": "In our tests on 74 crystals, 83 quadrupole couplings of various elements lay typically 10% from the measured ones, and within 25% four times in five, though small ones can be far off."}, "notes": ["The gradients are for atoms at rest. Vzz is the tensor's principal value of largest size. A coupling is the size of eQVzz/h, for the isotope's tabulated quadrupole moment Q (Stone, IAEA, INDC(NDS)-0833, 2021). A site's number counts its element's sites in the structure's order.", "Spin–orbit coupling is left out, which can move the gradients at and beside Ta and W. In our tests it moved some heavy elements' by next to nothing, and Bi's in Bi₂Se₃ by over half.", "We haven't compared a gradient at W with measurement, so the known error doesn't cover it."], "caution": "Some of these results are doubtful; see the notes after them.", "values": {"sites": {"Ta": {"Vzz_1e21_V_per_m2": -9.05, "asymmetry": 0.3, "Vzz_axis": "at 59° to its shortest bond (to Si)", "isotope": "181Ta", "quadrupole_coupling_size_MHz": 694, "highest_NQR_line_MHz": 147}, "W": {"Vzz_1e21_V_per_m2": 7.27, "asymmetry": 0.86}, "Si1": {"Vzz_1e21_V_per_m2": -3.32, "asymmetry": 0.27}, "Si2": {"Vzz_1e21_V_per_m2": -2.01, "asymmetry": 0.92}}}, "structure": {"cell": {"a": 4.706, "b": 8.234, "c": 6.522}, "sites": [["Ta", "4k", 0.25, 0.25, 0.6657], ["W", "2a", 0, 0, 0], ["Si", "4g", 0, 0.3399, 0], ["Si", "8l", 0.2398, 0.4217, 0.3317]], "relaxed_in": "r²SCAN", "starting_structure": "a calculated one, made by putting other elements into a structure from the Materials Project or the Crystallography Open Database and relaxing it with the learned potential PET-OMat"}, "ground_state": {"method": "r²SCAN", "program": "dft", "energy_above_hull_meV_per_atom": 30, "magnetic_order": "none"}, "notes_on_the_results": {"notes": ["By Löwdin's projections, Ta's d orbitals hold 4.51 electrons, and dxy + dx²−y² − (dxz + dyz)/2 − dz² is −0.12, with z along the axis of Vzz. These counts move charge from anions to cations, so they compare only between sites with like neighbours, and to about 0.03 electron. A positive imbalance makes Vzz more positive, but uneven p orbitals, which aren't counted, often outweigh it.", "At W, Si1 and Si2, a coarser mesh of k-points may change the gradient by up to a quarter, or by 0.04 × 10²¹ V/m² where it is small.", "Where the asymmetry is near 1, Vzz's sign and axis say little."]}, "run_times": {"this_property": ["r²SCAN single point with electric field gradients, 2 runs (9 atoms): 13 s (1,512 k-points) and 25 s (3,200 k-points) on 16 vCPUs (AMD EPYC).", "r²SCAN single point (9 atoms, 756 k-points): 30 s on 4 vCPUs (AMD EPYC).", "Together these used 12 vCPU-minutes."]}}